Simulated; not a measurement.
{"property": "how strain changes a hop's barrier", "host": "hexagonal La2O3", "formula": "La2O3", "defect": "an interstitial Hf", "symbol": "Hf_i", "method": "Plane-wave PAW DFT, in a supercell of 120 sites with one k-point away from Γ, Gaussian smearing of 0.01 eV and no symmetry, at 0 K and without vibrations, dispersion or spin–orbit coupling. The starts are the lowest form and the highest saddle of the lowest path for long-range travel that a search with elastic bands had found in r²SCAN, without strain and with an older build. r²SCAN relaxed the atoms to 0.005 eV/Å without strain, and to 0.01 at each strain of the series. The saddle, to twice those forces, came from a minimum-mode search that tested its curvature and order once but not its ends, and was mostly followed by relaxations across that mode and our own Newton steps along it. HSE06 and PBEsol each moved the atoms again, without strain. Each method has its own lattice and elastic constants, and its cutoff's middle is 570 eV in r²SCAN, 510 eV in HSE06 and 510 eV in PBEsol. Each relaxed cell was searched for lower electronic states. A strained one starts from the unstrained structure and magnetic order, so another form may come lower under strain. Dipoles come from the stress less the perfect supercell's, averaged over the defect's own symmetry. Charged formation energies have Kumagai and Oba's correction, with r²SCAN's static permittivity and its slope in the strain. Their dipoles take the band edge's own slope, in place of the program's estimated offset. A barrier is a plain difference of energies.", "known_error": "This kind missed its check against measurements. The main methods missed five measured migration volumes, all small, by 93% of their mean size on average. Only one was in a host with a gap, germanium, where r²SCAN has the right sign but over twice the size. No saddle's anisotropy was checked. A migration volume can depend on the supercell's size, mostly in oxides and Ge. In r²SCAN a larger supercell changed 13 of 77 migration volumes by over 10% and 0.5 Å³, with a median of 19% among those. Ten of them were among the 32 in oxides, and two among the five in Ge.", "definitions": "Strain and stress are positive in tension. The conventional cell's a lies along x and its b in the plane of x and y, and tensors are listed as xx, yy, zz, yz, xz and xy. The elastic dipole is minus the formation energy's slope in the strain, with the atoms' chemical potentials fixed. The relaxation volume is that energy's slope in the pressure, where 1 Å³ is 6.24 meV/GPa. It's the crystal's change of volume at a fixed number of sites. An atom's listed neighbours are only its nearest, and may leave out bonds that are over about a tenth longer. A charged defect's values depend on where its electrons go, and have the Fermi level tied to the valence band's top unless they name the conduction band. Where a strain splits either edge, dipoles and slopes take its mean. In this host two valleys of the valence band's top are nearly level, so its slope is a blend of theirs. The barrier is the saddle's energy over the lowest form's, which needn't lie beside it, and leaves out the defect's formation. The migration dipole is the saddle's less the mean over the lowest form's orientations, and a positive migration volume means that pressure raises the barrier. Under biaxial strain the crystal is a film on the named plane with a free face, and under uniaxial stress a bar along the named direction with free sides, both by linear elasticity. Slopes are for the printed orientation under each equivalent plane or direction. The series takes at each sign the one that lowers the energy most, as if the defect could turn, and does so for the form and the saddle separately, so it gives the easiest copy of this hop, which needn't be enough for long-range travel. The barrier's slopes hold only while a strain splits the lowest form's orientations by less than kT.", "notes": ["This charge needn't be the stable one at a given Fermi level.", "Without strain, one such path runs only within one plane, or any equivalent one, and the search found none as low that spreads further.", "At a biaxial strain of -2% in r²SCAN, the lowest form may have changed its form, as an atom moved 0.31 Å.", "At a biaxial strain of +1% in r²SCAN, the lowest form may have changed its form, as an atom moved 0.43 Å and its energy is 23 meV higher than the stresses account for.", "At a biaxial strain of +2% in r²SCAN, the lowest form may have changed its form, as an atom moved 0.59 Å."], "host_crystal": {"space_group": "P-3m1", "a_b_c_Å": {"r²SCAN": [3.935, 3.935, 6.127], "HSE06": [3.919, 3.919, 6.139], "PBEsol": [3.906, 3.906, 6.041]}, "volume_per_atom_Å3": {"r²SCAN": 16.43, "HSE06": 16.33, "PBEsol": 15.97}, "bulk_modulus_GPa": {"r²SCAN": 116, "HSE06": 117, "PBEsol": 117}, "elastic_constants_in_r²SCAN_GPa": {"C11": 212, "C12": 127, "C13": 85, "C14": 31, "C24": -31, "C33": 134, "C44": 64, "C56": 31, "C66": 43}, "band_gap_eV": {"r²SCAN": 4.23, "HSE06": 5.28, "PBEsol": 3.77}, "gap_under_pressure_meV_per_GPa": {"r²SCAN": 1.8, "HSE06": 5.2, "PBEsol": 2.1}}, "lowest_form": {"charge": 4, "net_spin_μB": 0, "structure_in_r²SCAN": {"point_group_within_0.1_Å": "m", "in_words": "One Hf lies between the sites, with 6 O at 2.02 to 2.23 Å. The host's other largest moves are La by 0.71 Å, La by 0.61 Å, O by 0.58 Å and La by 0.57 Å.", "nearest_atoms_Å": ["Hf 0.00 0.00 0.00", "O -1.41 -0.81 1.20", "O -1.46 0.88 -1.16", "O 0.04 -1.75 -1.11", "O 0.03 1.89 0.97", "O 1.68 -0.93 0.97", "O 1.76 1.00 -0.93", "La -2.05 -1.23 -2.14", "La 0.20 -2.39 2.16", "La -1.94 1.36 2.20"]}, "Bader_charges_and_volumes_in_r²SCAN": "Hf +2.58 e and 9.9 Å³; the perfect host's La +2.09 e and 18.8 Å³; the perfect host's O -1.39 e and 14.8 Å³", "elastic_dipole_eV": {"r²SCAN": [12.1, 11.5, 39.8, 0.1, 0.2, 0.5], "HSE06": [14.4, 13.8, 39.1, 0.1, 0.2, 0.5], "PBEsol": [17.2, 16.2, 34.5, 0.2, 0.3, 0.8]}, "relaxation_volume_Å3": {"r²SCAN": 40.8, "HSE06": 40.4, "PBEsol": 38.7}, "relaxation_volume_with_the_Fermi_level_at_the_conduction_band_Å3": {"r²SCAN": 42.0, "HSE06": 43.7, "PBEsol": 40.0}}, "saddle": {"charge": 4, "net_spin_μB": 0, "structure_in_r²SCAN": {"point_group_within_0.1_Å": "1", "in_words": "One Hf lies between the sites, with 4 O at 1.94 to 1.97 Å and 1 La at 2.93 Å. One O has 1 Hf at 1.96 Å, 3 La at 2.40 to 2.60 Å and 1 La at 2.91 Å, and lies 0.84 Å from a site of O, which in the perfect crystal has 4 neighbours at a mean 2.39 Å. The host's other largest moves are La by 1.08 Å, O by 1.03 Å, La by 0.94 Å and O by 0.71 Å.", "nearest_atoms_Å": ["O -0.15 0.44 0.86", "Hf 0.15 -0.44 -0.86", "O -1.66 -0.59 -1.55", "O 1.05 -2.05 -0.18", "O 1.40 -0.40 -2.38", "La -0.30 2.84 0.77", "La 2.01 -0.50 1.56", "La -2.50 -0.64 1.01", "La -0.39 0.46 3.75", "La -0.46 0.79 -3.44"]}, "Bader_charges_and_volumes_in_r²SCAN": "Hf +2.46 e and 11.4 Å³; O -1.35 e and 12.8 Å³", "elastic_dipole_eV": {"r²SCAN": [18.6, 14.6, 44.0, -3.0, 1.8, 2.5], "HSE06": [22.2, 17.8, 42.6, -3.1, 2.0, 2.4], "PBEsol": [22.9, 18.4, 39.7, -3.0, 1.8, 2.3]}, "relaxation_volume_Å3": {"r²SCAN": 47.0, "HSE06": 46.4, "PBEsol": 45.2}, "relaxation_volume_with_the_Fermi_level_at_the_conduction_band_Å3": {"r²SCAN": 48.2, "HSE06": 49.8, "PBEsol": 46.6}}, "hop": {"largest_moves_between_its_ends": "Hf by (0.9, 1.5, 0.0) Å, O by (-0.9, 0.0, -0.3) Å and O by (0.5, -0.8, 0.3) Å", "barrier_eV": {"r²SCAN": 1.52, "HSE06": 1.57, "PBEsol": 1.5}, "migration_dipole_eV": {"r²SCAN": [6.8, 2.8, 4.3, -3.0, 1.8, 2.5], "HSE06": [8.1, 3.7, 3.5, -3.1, 2.0, 2.4], "PBEsol": [6.2, 1.7, 5.2, -3.0, 1.8, 2.3]}, "migration_volume_Å3": {"r²SCAN": 6.2, "HSE06": 6.1, "PBEsol": 6.6}, "slopes_of_the_barrier": {"meV_per_%_of_biaxial_strain": {"(0 0 1)": {"r²SCAN": -43, "HSE06": -76, "PBEsol": -11}}, "meV_per_%_of_strain_under_uniaxial_stress": {"[1 0 0]": {"r²SCAN": -65, "HSE06": -78, "PBEsol": -61}, "[1 1 0]": {"r²SCAN": -2, "HSE06": 1, "PBEsol": 6}, "[0 1 0]": {"r²SCAN": 42, "HSE06": 38, "PBEsol": 48}}}, "classical_rates_with_an_assumed_prefactor_of_1e13_per_s": {"at_400_°C": {"log10_of_hops_per_s": {"r²SCAN": 1.6, "HSE06": 1.3, "PBEsol": 1.8}, "factor_at_1_GPa_of_pressure": {"r²SCAN": 0.51, "HSE06": 0.52, "PBEsol": 0.49}, "range_of_the_methods_in_decades": 0.5}}}, "agreement_of_the_methods": "Each of the defect's volumes and slopes has 3 methods. Of the 8 that aren't close to zero, they agree on every sign, and their range is a median 8% of the largest size.", "series_in_r²SCAN": {"hydrostatic_pressure": {"volume_change_%": [-1.5, 0.0, 1.5], "pressure_GPa": [1.79, 0.0, -1.68], "lowest_form": {"mean_distance_from_Hf_to_its_6_nearest_O_Å": [2.114, 2.112, 2.111]}, "saddle": {"mean_distance_from_Hf_to_its_4_nearest_O_Å": [1.959, 1.959, 1.961]}, "barrier_eV": [1.594, 1.522, 1.459]}, "biaxial_strain_on_(0 0 1)": {"strain_%": [-2.0, -1.0, 0.0, 1.0, 2.0], "stress_GPa": [-5.02, -2.41, 0.0, 2.2, 4.2], "volume_change_per_unit_strain": 0.73, "lowest_form": {"mean_distance_from_Hf_to_its_6_nearest_O_Å": [2.093, 2.103, 2.112, 2.11, 2.112]}, "saddle": {"mean_distance_from_Hf_to_its_4_nearest_O_Å": [1.955, 1.956, 1.959, 1.963, 1.966]}, "barrier_eV": [1.686, 1.586, 1.522, 1.514, 1.633]}, "uniaxial_stress_along_[1 0 0]_unless_another_is_named": {"strain_%": [-1.0, 0.0, 1.0], "stress_GPa": [-0.89, 0.0, 0.87], "volume_change_per_unit_strain": 0.14, "lowest_form": {"direction": ["[0 1 0]", null, "[1 0 0]"], "mean_distance_from_Hf_to_its_6_nearest_O_Å": [2.114, 2.112, 2.115]}, "saddle": {"direction": ["[0 1 0]", null, "[1 0 0]"], "mean_distance_from_Hf_to_its_4_nearest_O_Å": [1.958, 1.959, 1.96]}, "barrier_eV": [1.484, 1.522, 1.457]}}, "run_times": ["r²SCAN relaxation and search for lower states of the perfect supercell, in the DFT code (120 atoms): 177 s on 8 vCPUs (AMD EPYC).", "r²SCAN relaxation and search for lower states, in the DFT code (121 atoms): 1,124 s on 8 vCPUs (Intel Xeon).", "r²SCAN relaxations and searches for lower states under strain of the perfect supercell, in the DFT code, 4 runs (120 atoms): 318 to 698 s each on 8 vCPUs (AMD EPYC).", "r²SCAN relaxations and searches for lower states under strain, in the DFT code (121 atoms): 1,875 s on 8 vCPUs (AMD EPYC).", "r²SCAN saddle search and search for lower states, in the DFT code (121 atoms): 2,915 s on 8 vCPUs (Intel Xeon).", "r²SCAN saddle searches and searches for lower states under strain, in the DFT code (121 atoms): 2,439 s on 8 vCPUs (AMD EPYC).", "HSE06 relaxation and search for lower states of the perfect supercell, in the DFT code (120 atoms): 48 s on one H200.", "HSE06 relaxation and search for lower states, in the DFT code (121 atoms): 2,019 s on 16 vCPUs (AMD EPYC 9755).", "HSE06 saddle search and search for lower states, in the DFT code (121 atoms): 1,976 s on 16 vCPUs (AMD EPYC 9755).", "PBEsol relaxation and search for lower states of the perfect supercell, in the DFT code (120 atoms): 154 s on 8 vCPUs (AMD EPYC).", "PBEsol relaxation and search for lower states, in the DFT code (121 atoms): 214 s on 8 vCPUs (Intel Xeon).", "PBEsol saddle search and search for lower states, in the DFT code (121 atoms): 453 s on 8 vCPUs (Intel Xeon)."]}